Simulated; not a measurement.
{"formula": "Ca2MgAs2", "space_group": "Cmc2_1", "property": "point defect", "of": {"defect": "Ca on Mg's site"}, "method": {"name": "r²SCAN+rVV10 supercell at one k-point, searched from several starting structures in PBEsol, corrected for its size, and set against HSE06's band edges", "program": "VASP 6.6.1, with our DFT code for the band edges and the permittivity, and pydefect 0.10.1 for the correction"}, "notes": ["Charges from +2 to −2 were calculated, in a supercell of 50 atoms whose images lie 11.0 Å apart. There, at one mean-value k-point, away from Γ, VASP relaxed 15 defect structures with PBEsol, and then, with r²SCAN+rVV10, the best at each charge that the defect held. A relaxation stops, often at its first step in the second functional, once it is predicted to gain under 4 meV more in the first or 8 meV in the second, and that gain is counted. One that runs out of steps may have up to 50 meV left. The size correction (after Kumagai and Oba) uses a static permittivity of 14.3 to 15.1 by axis.", "The remaining notes are on the crystal's structure and ground state.", "The gap in r²SCAN+rVV10 is typically 20 to 30% too narrow, by our tests."], "caution": "Some of these results are doubtful; see the notes after them.", "structure": {"cell": {"a": 4.284, "b": 16.198, "c": 7.205}, "sites": [["Ca", "4a", 0, 0.0345, 0], ["Ca", "4a", 0, 0.2013, 0.3364], ["Mg", "4a", 0, 0.4022, 0.157], ["As", "4a", 0, 0.1767, 0.7513], ["As", "4a", 0, 0.4383, 0.7918]], "relaxed_in": "r²SCAN+rVV10", "starting_structure": "a calculated one, made by putting other elements into a structure from the Materials Project or the Crystallography Open Database and relaxing it with the learned potential PET-OMat"}, "values": {"host_band_gap_eV": 1.9, "stable_charges": [0], "transition_levels": [], "formation_energy_with_fermi_level_at_valence_band_top_eV": {"0": 0.71, "-1": 3.1}, "formation_energy_with_fermi_level_in_mid_gap_eV": 0.71, "growth_for_these_energies": {"favours_the_defect": "most", "chemical_potentials_from_elements_at_0_K_eV": {"Ca": -0.57, "Mg": 0.0}, "in_equilibrium_with": ["solid Ca₃As₂ from our own calculations"]}, "opposite_growth": {"chemical_potentials_from_elements_at_0_K_eV": {"Ca": -0.66, "Mg": 0.0}, "in_equilibrium_with": ["solid CaMg₂As₂ from the Materials Project"], "adds_to_formation_energy_eV": 0.09}}, "ground_state": {"method": "r²SCAN+rVV10", "program": "our DFT code", "energy_above_hull_meV_per_atom": 0, "magnetic_order": "none"}, "notes_on_the_results": {"notes": ["Aligned by the mean electrostatic potential, HSE06's valence-band top lies 0.19 eV below r²SCAN+rVV10's, and its conduction-band bottom 0.12 eV above r²SCAN+rVV10's, whose gap is 1.59 eV with the supercell's settings. Unless it is said below, a deep level stays put while those edges move, so its depth changes by that edge's shift.", "The defect is neutral at every Fermi level, with no level in the gap. No negative state was found to be stable in the gap (though the crossing (0/−1) lies only 0.50 eV inside the conduction band).", "At a charge of 0, it has 4 As at 2.72 to 2.87 Å, where Mg had 4 As at 2.58 to 2.76 Å.", "At a charge of −1, where it isn't stable, the last carriers may be the band's own, which only so small a cell holds near the defect. An electron that might trap itself beside it wasn't sought. Only the nearest neighbours are listed, so longer bonds may be left out."], "on_the_method": {"known_error": "This sort of defect wasn't checked systematically, but donors' levels deeper than 0.1 eV were 0.4 eV from measured ones on average, and anion vacancies' 0.6 eV; formation energies were 0.5 eV off for Schottky and Frenkel pairs, nearly all in halides, and a like calculation of neutral oxygen vacancies was 0.8 eV off."}}, "run_times": {"this_property": ["Our DFT code, r²SCAN single point, 2 runs (10 atoms): 10 s (48 k-points) and 23 s (162 k-points) on 4 vCPUs (AMD EPYC).", "Our DFT code, r²SCAN single point with band energies, 4 runs (10 atoms, 48 k-points): from 9 s (bands at 7 k-points) to 32 s (bands at 67 k-points) on 4 vCPUs (AMD EPYC), summing to 66 s.", "Our DFT code, HSE06 single point with band energies (10 atoms, 48 k-points, bands at 2 k-points): 75 s on 16 vCPUs (AMD EPYC).", "Our DFT code, r²SCAN single point with band energies (10 atoms, 80 k-points, bands at 4 k-points): 14 s on 4 vCPUs (AMD EPYC).", "Our DFT code, r²SCAN DFPT Γ-point phonons, permittivity and Born charges with their ground state (10 atoms, 60 k-points, further k-points of its own for the field's response): 41 s on 16 vCPUs (AMD EPYC).", "pydefect, finite-size charge corrections, 14 runs: 2 to 3 s each on 4 vCPUs (Intel Xeon), summing to 30 s.", "Its runs, timed or not, include those on the perfect crystal, and any on an element, but not those behind its hull of competing phases."]}}